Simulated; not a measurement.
{"formula": "CuNiMnTe3", "space_group": "P2_1/m", "property": "magnetic ground state among collinear orders", "method": {"name": "r²SCAN+rVV10", "program": "dft", "known_error": "On metals of V to Ni other than oxides and halides in our tests, it told rightly whether a magnet has a net moment or is an antiferromagnet in 82 of 96, made strong magnets' net moments 14% too large on average, and gave moments to 13 of 22 that have no magnetic order. Its competing phases and elements may have used any of our builds. Put on one zero, their energies agreed within 0.13 meV per atom in nine of ten, but about one magnetic run in fifty ended in another state."}, "notes": ["The moments are spins alone, and a site's is that within a sphere whose radius is about 0.4 of its atom's shortest bond.", "A label such as Te1 counts that element's sites, in the structure's order.", "The values with spin–orbit coupling rest on a further run, with no atom moved and the spins started along c. All the others leave it out.", "The polarisation is averaged over about 0.1 eV.", "Moments that are too large can reverse the polarisation's sign, as they do in iron.", "In our tests, without rVV10, r²SCAN made most magnetic metals' net moments too large, a few by over half. A weak moment can be several times too large, and even a large one may not be real."], "caution": "Some of these results are doubtful; see the notes after them.", "values": {"magnetic_order": "ferrimagnetic", "kind_of_order_is_decided_in_this_method": false, "net_moment_μB_per_formula_unit": 2.75, "magnetisation_T": 0.23, "site_moments_μB": {"Ni": -0.67, "Mn": 3.83, "Te1": -0.1, "Te2": -0.07, "Te3": -0.11}, "spin_polarisation_at_fermi_level_percent": 37, "with_spin_orbit": {"sizes_of_spin_moments_μB": {"Ni": 0.66, "Mn": 3.84}, "net_spin_moment_μB_per_formula_unit": 2.8}, "without_it_on_the_same_k_points": {"sizes_of_spin_moments_μB": {"Ni": 0.66, "Mn": 3.83}, "net_spin_moment_μB_per_formula_unit": 2.76}, "list_of_orders": [{"order": "parallel spins on Mn with Ni opposed", "energy_meV_per_magnetic_atom": 0}, {"order": "spins opposed in none of the Mn–Mn pairs at 3.78 Å, none at 4.99 Å, none at 6.69 Å and half at 6.76 Å", "energy_meV_per_magnetic_atom": 2.7}, {"order": "spins opposed in none of the Mn–Mn pairs at 3.78 Å, none at 4.99 Å, none at 6.69 Å and all at 6.76 Å", "energy_meV_per_magnetic_atom": 6.9}, {"order": "spins opposed in none of the Mn–Mn pairs at 3.78 Å, all at 4.99 Å, none at 6.69 Å and none at 6.76 Å", "energy_meV_per_magnetic_atom": 14.7}, {"order": "spins opposed in all of the Mn–Mn pairs at 3.78 Å, half at 4.99 Å, half at 6.69 Å and half at 6.76 Å (no moment on Ni)", "energy_meV_per_magnetic_atom": 31}]}, "structure": {"cell": {"a": 7.436, "b": 3.78, "c": 10.135, "beta": 103.91}, "sites": [["Cu", "2e", 0.0424, 0.25, 0.4266], ["Ni", "2e", 0.5803, 0.25, 0.0814], ["Mn", "2e", 0.2231, 0.25, 0.7029], ["Te", "2e", 0.5828, 0.25, 0.8324], ["Te", "2e", 0.7162, 0.25, 0.4902], ["Te", "2e", 0.9309, 0.25, 0.1639]], "relaxed_in": "r²SCAN+rVV10", "starting_structure": "a calculated one from the Open Quantum Materials Database"}, "ground_state": {"method": "r²SCAN+rVV10", "program": "dft", "energy_above_hull_meV_per_atom": 71}, "notes_on_the_results": {"notes": ["By their coarse meshes of k-points, the list's energies can be several meV off.", "The magnetic order is undecided, since the lowest states are too close to rank with confidence. One of them has opposed spins and no net moment, and the values are for another. Spins are parallel out to 2.60 Å, and opposed in all of the Mn–Ni pairs at 2.99 Å and in none of the Mn–Mn pairs at 3.78 Å.", "This is the lowest state found from 24 collinear starts. The list's distances and energies, per Ni or Mn atom, are from rougher runs with fewer k-points, on the structure relaxed from parallel spins. With the two compared states relaxed and with the full k-points, the best other state of short period whose large spins aren't parallel (spins opposed in none of the pairs at 3.78 Å, none at 4.99 Å, none at 6.69 Å and all at 6.76 Å) lies 5.4 meV per Ni or Mn atom higher. An order that turns over less often, as with two layers up and two down, or unevenly, as with one spin in four, lies closer to parallel spins, at +2.7 meV per Ni or Mn atom with the full k-points, but isn't counted as the best other state. The list leaves out further states, from +17.8 up."]}}